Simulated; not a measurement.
{"formula": "K2AgPuCl6", "space_group": "P2_1/c", "property": "relaxed structure and formation energy", "method": {"name": "r²SCAN+U (U = 1 eV on Pu)", "program": "dft", "known_error": "On 18 oxides and halides of Np and Pu in our tests, each left out of the fit of its elements' energies, it missed measured formation enthalpies by 0.04 eV per atom on average, but, partly against estimated enthalpies, it put some halides 0.05 to 0.27 too low."}, "notes": ["A learned potential took the relaxation's first steps, and DFT finished it. No distortion of lower symmetry was looked for, except any that an order of spins or orbitals brings, so the crystal may be unstable against one.", "The values with spin–orbit coupling rest on a further run, with no atom moved and the spins started along c. All the others leave it out.", "The hull is built from a list of measured and predicted phases of these elements, in the same method. Most of those were relaxed by a learned potential and then loosely by DFT, which in a few left the potential's cell as it was.", "The energies of the metals with a U, and of O₂, F₂ and Cl₂, each have a shift that is fitted to measured formation enthalpies.", "The density takes Pu's mass number as 244.", "A label such as Cl1 counts that element's sites, in the structure's order.", "The formation energy is relative to bcc K, fcc Ag, Pu's fitted energy and Cl₂'s fitted energy.", "Our list of phases has no other structure of this formula, so none was compared.", "The moments on plutonium are the spins alone, without the orbital moment, which opposes the spin and is usually as large or larger. The real moments on plutonium, and their order, may be quite different, or they may vanish. With five 5f electrons plutonium's real moment is about 1 μB at most, and with six it is zero, so a larger spin here doesn't mean a larger real moment.", "Plutonium has no stable isotope, so this crystal is radioactive.", "The formation energy isn't corrected for spin–orbit coupling.", "In our tests on NpO₂ and PuO₂, the gap in r²SCAN+U was 0.9 to 1.4 eV too narrow (against the measured gaps in McCleskey et al., J. Appl. Phys. 113, 013515, 2013).", "With spin–orbit coupling a gap in r²SCAN+U is usually too narrow, so it needn't be nearer the real one than the gap without.", "r²SCAN+U can choose the wrong magnetic order, or give one to a crystal that really has none."], "caution": "Some of these results are doubtful; see the notes after them.", "values": {"formation_energy_eV_per_atom": -2.018, "energy_above_hull_meV_per_atom": 30, "band_gap_eV": 2.0, "gap_is_direct": true, "least_direct_gap_eV": 2.0, "density_g_per_cm3": 3.71, "volume_Å3_per_atom": 28.76, "magnetic_order": "ferromagnetic", "kind_of_order_is_decided_in_this_method": false, "net_moment_μB_per_formula_unit": 5.0, "band_gap_with_spin_orbit_eV": 1.76, "dimensions_of_bonding": 3, "is_polar": false, "nearest_neighbours_Å": {"Pu–Cl": 2.72, "Ag–Cl": 2.73, "K–Cl": 3.14}, "neighbours": {"K": "8 Cl at 3.14 to 3.71 Å [1 more Cl at 4.28 Å]", "Ag": "6 Cl (2 at 2.73, 2 at 2.76 and 2 at 2.80 Å) [AgCl₆ octahedron]", "Pu": "6 Cl (4 at 2.72 and 2 at 2.75 Å) [PuCl₆ octahedron]", "Cl1": "1 Pu at 2.72 Å, 1 Ag at 2.80 Å and 3 K (1 at 3.15, 1 at 3.34 and 1 at 3.57 Å)", "Cl2": "1 Pu at 2.75 Å, 1 Ag at 2.76 Å and 3 K (1 at 3.17, 1 at 3.35 and 1 at 3.71 Å)", "Cl3": "1 Pu at 2.72 Å, 1 Ag at 2.73 Å and 2 K at 3.14 and 3.16 Å"}, "lowest_mixture_of_other_formulas": [{"formula": "K2PuCl5", "space_group": "Pnma", "share_of_atoms": 0.8, "formation_energy_eV_per_atom": -2.403, "structure_is_from": "the Materials Project"}, {"formula": "AgCl", "space_group": "Fm-3m", "share_of_atoms": 0.2, "formation_energy_eV_per_atom": -0.63, "structure_is_from": "the Materials Project"}], "energy_above_that_mixture_meV_per_atom": 30}, "structure": {"cell": {"a": 7.208, "b": 7.698, "c": 12.464, "beta": 123.75}, "sites": [["K", "4e", 0.2179, 0.0793, 0.7469], ["Ag", "2a", 0, 0, 0], ["Pu", "2d", 0.5, 0, 0.5], ["Cl", "4e", 0.1409, 0.1917, 0.4468], ["Cl", "4e", 0.2565, 0.6998, 0.4458], ["Cl", "4e", 0.3589, 0.0322, 0.2485]], "relaxed_in": "r²SCAN+U (U = 1 eV on Pu)", "before_relaxation": {"source": "a calculated one from the Alexandria database", "space_group": "P2_1/c", "cell": {"a": 7.312, "b": 7.75, "c": 12.672, "beta": 124.37}, "sites": [["K", "4e", 0.2257, 0.0711, 0.7499], ["Ag", "2a", 0, 0, 0], ["Pu", "2d", 0.5, 0, 0.5], ["Cl", "4e", 0.1473, 0.1952, 0.4456], ["Cl", "4e", 0.2604, 0.7054, 0.45], ["Cl", "4e", 0.3536, 0.0342, 0.2502]]}}, "notes_on_the_results": {"notes": ["Through its 6 Cl, Ag shares corners with 6 Pu. Through its 6 Cl, Pu shares corners with 6 Ag. That count leaves out K.", "The magnetic order is undecided, since the lowest states are too close to rank with confidence. The spins lie 7.2 Å or more apart and hardly couple, so they would be paramagnetic at all but the lowest temperatures.", "Occupations of the f shells' natural orbitals, out of 1 for each spin, with U = 1 eV on Pu: Pu, majority 1.00, 0.99 × 4, 0.07 × 2 and minority 0.04 × 3, 0.02 × 2, 0.01, 0.00. These 5f orbitals are found without spin–orbit coupling, which would mix them, so the real states are combinations of them.", "The electrons with a U may settle in several states, and this is the lowest that a search found in this cell.", "The band gap is direct, at the zone-boundary point k = (0.5, 0, 0). Both edges of the gap belong to the majority spin. Here k is in the reciprocal axes of the conventional cell."]}, "run_times": {"relaxation_and_ground_state": ["The learned potential PET-OMat, first guess at the structure, which DFT may not use (20 atoms): 10 s on 4 vCPUs (AMD EPYC).", "r²SCAN+U single point, 14 runs (spin-polarised): from 27 s (40 atoms, 12 k-points, light settings) to 11 min (40 atoms, 36 k-points) on 16 vCPUs, summing to 25 min.", "r²SCAN+U single point, 2 runs (20 atoms, 12 k-points, spin-polarised, light settings): 66 to 68 s each on 4 vCPUs (Intel Xeon).", "r²SCAN+U search for the lowest filling of the orbitals, 2 runs (20 atoms, 4 k-points, spin-polarised, light settings): 92 s to 4.9 min each on 4 vCPUs (Intel Xeon).", "r²SCAN+U relaxation (20 atoms, 24 k-points, spin-polarised, 7 steps): 4.7 min on 16 vCPUs (Intel Xeon).", "r²SCAN+U single point with band energies, 4 runs (20 atoms, spin-polarised): from 29 s (12 k-points, bands at 12 k-points) to 1.8 min (72 k-points, bands at 37 k-points) on 16 vCPUs (Intel Xeon), summing to 5.5 min.", "r²SCAN+U+SOC single point with band energies, 2 runs (20 atoms, 12 k-points): 5.0 min (bands at 12 k-points) and 16 min (with a search for the band edges over many further k-points) on 16 vCPUs (Intel Xeon).", "Together these used 16 vCPU-hours."]}}